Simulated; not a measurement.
{"formula": "Fe2RuSi", "space_group": "Pmmm", "property": "orbital make-up of the electronic states", "method": {"name": "r²SCAN, with Löwdin's projections of the states", "program": "our DFT code", "known_error": "In our tests on 61 crystals, our DFT code and VASP agreed within 0.05 eV on a centre and 1 point on a share nine times in ten, but another choice of orbitals often changes a share by 10 to 60% of itself, and typically moves a centre by 0.1 eV, or by 0.3 for an early metal's d and 0.7 for a metal's p."}, "notes": ["Our DFT code projects the states on free atoms' orbitals, made orthogonal by Löwdin's method, and our own script averages over energy, so counts and shares are approximate.", "A shell's centre is the mean energy of the middle 80% of its filled states, over all its element's atoms, and its marks are the means around their 10% and 90% points. Its count includes its share of the bonds, so a formally empty shell has one too.", "Energies are from the Fermi level, and states are counted down to −12 eV, or −17 for Si 3p. A shell may have gaps between its marks, so its centre is a mean and needn't be a level. Weight in a distant band can pull a mark far out, and the centre too.", "Densities of states are of both spins, and are converged to about 5%, except beside narrow peaks and in dips. Those at the Fermi level are averaged over about 0.1 eV, so beside a steep edge they take in its tail.", "The rest of the states lies in shells that aren't named, such as most elements' outer s, or in no orbital, as between the atoms. Most metals' empty p shells aren't projected on, so their neighbours' counts and shares take in part of that weight.", "The remaining notes are on the crystal's structure and ground state.", "r²SCAN puts the magnetic metals Cr, Fe and Co too low in energy beside many of their compounds, so one that has been made can seem unstable, most of all where that element is among its competing phases.", "r²SCAN can give a metal moments that are too large, or that the real one lacks, and can choose the wrong order."], "caution": "The crystal's structure or ground state is in some doubt; see the notes after the results.", "values": {"filled_shells": {"Fe 3d": {"electrons_per_atom": 6.7, "centre_eV": -2.74, "lower_mark_eV": -5.1, "upper_mark_eV": -0.8}, "Ru 4d": {"electrons_per_atom": 7.6, "centre_eV": -3.27, "lower_mark_eV": -6.0, "upper_mark_eV": -0.9}, "Si 3p": {"electrons_per_atom": 2.9, "centre_eV": -4.87, "lower_mark_eV": -7.5, "upper_mark_eV": -1.8}}, "states_at_the_fermi_level_per_eV_per_atom": 0.42, "mean_states_per_eV_per_atom_in_ranges_from_the_fermi_level": {"−1.5 to 0 eV": 0.81, "−0.3 to 0 eV": 0.58, "0 to 0.3 eV": 0.38, "0 to 1.5 eV": 0.55}, "shares_at_the_fermi_level_percent": {"Fe 3d": 55, "Ru 4d": 27, "Si 3p": 9, "the rest": 9}, "states_at_the_fermi_level_per_eV_per_atom_of_its_element": {"Fe 3d": 0.47, "Ru 4d": 0.45, "Si 3p": 0.15}}, "structure": {"cell": {"a": 2.926, "b": 3.965, "c": 4.169}, "sites": [["Fe", "1a", 0, 0, 0], ["Fe", "1f", 0.5, 0.5, 0], ["Ru", "1d", 0.5, 0, 0.5], ["Si", "1g", 0, 0.5, 0.5]], "relaxed_in": "r²SCAN", "starting_structure": "a calculated one from the Alexandria database"}, "ground_state": {"method": "r²SCAN", "program": "our DFT code", "energy_above_hull_meV_per_atom": 72, "magnetic_order": "antiferromagnetic"}, "notes_on_the_results": {"notes": ["Within 1.5 eV of the Fermi level the density of states, per eV and atom and averaged over about 0.1 eV, is highest (1.17) at −1.00 eV. Within 1.5 eV of the Fermi level it is lowest (0.34) at +0.10 eV.", "The remaining notes are on the crystal's structure and ground state.", "Another structure of this formula, one built by analogy in space group F-43m, lies 39 meV per atom below the crystal."]}, "run_times": {"this_property": ["Our DFT code, r²SCAN single point with density of states (8 atoms, 540 k-points, 2,992-point k-mesh for the density of states, spin-polarised): 30 s on 16 vCPUs (Intel Xeon)."]}}